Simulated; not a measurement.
{"formula": "Cu2MgSiS4", "space_group": "Pmn2_1", "property": "core-level binding energy in X-ray photoemission", "of": {"line": "Si 2p3/2"}, "method": {"name": "HSE06 without the valence electrons' spin–orbit coupling, with a core electron taken out of one atom in a supercell of 32 atoms, and the valence electrons relaxed (ΔSCF)", "program": "dft", "known_error": "In our tests without moments, this calculation in HSE06 missed 25 measured lines of B to Ti by 0.45 eV on average, mostly on the low side."}, "notes": ["The hole leaves the supercell charged. The DFT code adds 0.41 eV for its periodic images, with the electrons' permittivity of 5.8 to 6.2 that it gives in r²SCAN.", "Counted from the valence band's top, an energy tells as much of that top as of the atom's charge, and a spectrum that is counted from the Fermi level would lie higher.", "The energies are the calculation's own, with no measured line to set their scale. In the supercell, the DFT code's search for a lower state of the electrons was off. Satellites, vibrations and surfaces are left out.", "The remaining notes are on the crystal's structure and ground state.", "r²SCAN puts Cu's and Ag's filled d levels too high, so such a compound's gap is typically 0.6 to 1.1 eV too narrow, and can close."], "structure": {"cell": {"a": 7.543, "b": 6.406, "c": 6.17}, "sites": [["Cu", "4b", 0.2479, 0.1766, 0], ["Mg", "2a", 0, 0.3439, 0.4897], ["Si", "2a", 0, 0.678, 0.9919], ["S", "2a", 0, 0.3587, 0.889], ["S", "2a", 0, 0.6953, 0.3389], ["S", "4b", 0.2284, 0.8379, 0.8691]], "relaxed_in": "r²SCAN", "starting_structure": "a measured one from the Crystallography Open Database"}, "values": {"binding_energy_from_the_valence_band_top_eV": 100.61, "counted_from": "the valence band's top"}, "ground_state": {"method": "r²SCAN", "program": "dft", "energy_above_hull_meV_per_atom": 2, "magnetic_order": "none"}, "notes_on_the_results": {"notes": ["The same calculation in plain r²SCAN gives 102.83 eV. Part of that difference is the core's own, and alike in all of the element's crystals."]}, "run_times": {"this_property": ["HSE06 single point (16 atoms, 16 k-points): 16 s on 16 vCPUs (AMD EPYC).", "r²SCAN DFPT permittivity and Born charges with their ground state (16 atoms, 72 k-points, further k-points of its own for the field's response): 27 s on 16 vCPUs (AMD EPYC).", "pydefect, image-charge correction: 2 s on 4 vCPUs (AMD EPYC).", "HSE06 ΔSCF core-level binding energy from a ground state and a spin-polarised core-hole run (32 atoms, 2×2×2 k-mesh): 6.9 min on 16 vCPUs (AMD EPYC).", "r²SCAN single point (16 atoms, 16 k-points): 7 s on 4 vCPUs (AMD EPYC).", "r²SCAN ΔSCF core-level binding energy from a ground state and a spin-polarised core-hole run (32 atoms, 2×2×2 k-mesh): 26 s on 16 vCPUs (AMD EPYC).", "Together these used 2.2 vCPU-hours."]}}